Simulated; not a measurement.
{"formula": "YCuTeS", "space_group": "P2_1/c", "property": "self-trapping of a carrier as a small polaron", "of": {"carrier": "hole"}, "method": {"name": "r²SCAN supercell at one k-point, searched from several distortions in PBEsol, with the carrier's self-interaction avoided by taking its energy from an orbital of the distorted, neutral cell and its forces from a run with a twentieth of it", "program": "VASP 6.6.1, with our DFT code for the permittivities", "known_error": "In 34 cases in oxides and halides, of which only three were free holes, it agreed with measurement on whether a carrier traps itself."}, "notes": ["A starting distortion around a single atom was calculated for Cu, Te and S, and for no other element.", "The values leave out spin–orbit coupling.", "The remaining notes are on the crystal's structure and ground state.", "r²SCAN puts Cu's and Ag's filled d levels too high, so such a compound's gap is typically 0.6 to 1.1 eV too narrow, and can close.", "With spin–orbit coupling a gap in r²SCAN is usually too narrow, so it needn't be nearer the real one than the gap without."], "values": {"trapping_energy_eV": 0.0}, "structure": {"cell": {"a": 6.309, "b": 7.42, "c": 7.441, "beta": 92.73}, "sites": [["Y", "4e", 0.1377, 0.0227, 0.2699], ["Cu", "4e", 0.4229, 0.6543, 0.4637], ["Te", "4e", 0.3791, 0.1115, 0.7242], ["S", "4e", 0.0774, 0.7322, 0.4993]], "relaxed_in": "r²SCAN", "starting_structure": "a guess, made by putting other elements into another crystal's structure, and relaxing or resizing it with learned potentials"}, "ground_state": {"method": "r²SCAN", "program": "our DFT code", "energy_above_hull_meV_per_atom": 35, "magnetic_order": "none"}, "notes_on_the_results": {"notes": ["The supercell has 48 atoms, and its images lie 9.7 Å apart. In that cell, at one mean-value k-point, away from Γ, VASP relaxed seven starting distortions with PBEsol, in which none bound the hole, and then the likeliest of them with r²SCAN. In r²SCAN, at that k-point, the undistorted cell's highest filled orbital is 43% on Cu, 38% on Te, 12% on S and 7% on Y, counting only what lies within spheres about the atoms.", "No self-trapped hole was found. From the likeliest starting structure it spread too far to count as localised in both functionals, even when the forces that it exerts on the atoms were artificially increased. So the trapping energy is given as 0. A large polaron, wider than the cell, isn't ruled out."]}, "run_times": {"this_property": ["Our DFT code, r²SCAN single point (16 atoms, 36 k-points): 15 s on 4 vCPUs (Intel Xeon).", "Our DFT code, r²SCAN DFPT Γ-point phonons, permittivity and Born charges with their ground state (16 atoms, 108 k-points, 441-point k-mesh for the density and further k-points of its own for the field's response): 6.4 min on 16 vCPUs (AMD EPYC)."]}}